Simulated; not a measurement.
{"formula": "CeMgRuRh", "space_group": "Pmmm", "property": "orbital make-up of the electronic states", "method": {"name": "r²SCAN, with Löwdin's projections of the states", "program": "our DFT code", "known_error": "In our tests on 61 crystals, our DFT code and VASP agreed within 0.05 eV on a centre and 1 point on a share nine times in ten, but another choice of orbitals often changes a share by 10 to 60% of itself, and typically moves a centre by 0.1 eV, or by 0.3 for an early metal's d and 0.7 for a metal's p."}, "notes": ["Our DFT code projects the states on free atoms' orbitals, made orthogonal by Löwdin's method, and our own script averages over energy, so counts and shares are approximate.", "A shell's centre is the mean energy of the middle 80% of its filled states, over all its element's atoms, and its marks are the means around their 10% and 90% points. Its count includes its share of the bonds, so a formally empty shell has one too.", "Energies are from the Fermi level, and states are counted down to −12 eV, or −17 for Ce 5d. A shell may have gaps between its marks, so its centre is a mean and needn't be a level. Weight in a distant band can pull a mark far out, and the centre too.", "Densities of states are of both spins, and are converged to about 5%, except beside narrow peaks and in dips. Those at the Fermi level are averaged over about 0.1 eV, so beside a steep edge they take in its tail.", "The rest of the states lies in shells that aren't named, such as most elements' outer s, or in no orbital, as between the atoms. Most metals' empty p shells aren't projected on, so their neighbours' counts and shares take in part of that weight.", "The d shell of Ce is wide enough to take in part of the neighbours' states, so its weight in the filled states and at the Fermi level can be too high.", "These states are calculated without spin–orbit coupling, which would split Ce 4f.", "The remaining notes are on the crystal's structure and ground state.", "r²SCAN leaves the 4f electron of trivalent Ce at the Fermi level, which can make an insulator a metal. A partly filled 4f shell has several states in r²SCAN, and a calculation can end in one that is up to 0.1 eV per atom above the lowest."], "structure": {"cell": {"a": 3.5, "b": 4.319, "c": 4.599}, "sites": [["Ce", "1a", 0, 0, 0], ["Mg", "1g", 0, 0.5, 0.5], ["Ru", "1f", 0.5, 0.5, 0], ["Rh", "1d", 0.5, 0, 0.5]], "relaxed_in": "r²SCAN", "starting_structure": "a calculated one from the Alexandria database"}, "values": {"filled_shells": {"Ce 5d": {"electrons_per_atom": 2.8, "centre_eV": -2.73, "lower_mark_eV": -4.1, "upper_mark_eV": -0.8}, "Ce 4f": {"electrons_per_atom": 1.1, "centre_eV": -1.4, "lower_mark_eV": -2.8, "upper_mark_eV": -0.3}, "Ru 4d": {"electrons_per_atom": 7.5, "centre_eV": -1.89, "lower_mark_eV": -3.5, "upper_mark_eV": -0.7}, "Rh 4d": {"electrons_per_atom": 8.5, "centre_eV": -2.34, "lower_mark_eV": -3.6, "upper_mark_eV": -1.0}}, "states_at_the_fermi_level_per_eV_per_atom": 0.47, "mean_states_per_eV_per_atom_in_ranges_from_the_fermi_level": {"−1.5 to 0 eV": 1.08, "−0.3 to 0 eV": 0.52, "0 to 0.3 eV": 0.41, "0 to 1.5 eV": 2.42}, "shares_at_the_fermi_level_percent": {"Ru 4d": 30, "Ce 4f": 19, "Ce 5d": 17, "Rh 4d": 13, "the rest": 21}, "states_at_the_fermi_level_per_eV_per_atom_of_its_element": {"Ce 5d": 0.33, "Ce 4f": 0.35, "Ru 4d": 0.56, "Rh 4d": 0.24}}, "ground_state": {"method": "r²SCAN", "program": "our DFT code", "energy_above_hull_meV_per_atom": 35, "magnetic_order": "none"}, "notes_on_the_results": {"notes": ["Within 1.5 eV of the Fermi level the density of states, per eV and atom and averaged over about 0.1 eV, is highest (6.12) at +1.05 eV. It stays above half of that from +0.78 to +1.33 eV. Within 1.5 eV of the Fermi level it is lowest (0.33) at +0.35 eV."]}, "run_times": {"this_property": ["Our DFT code, r²SCAN single point with density of states (4 atoms, 640 k-points, 3,990-point k-mesh for the density of states): 29 s on 4 vCPUs (AMD EPYC)."]}}